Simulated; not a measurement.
{"formula": "BaAu2Si", "space_group": "I-42d", "property": "optical response and colour of a metal", "method": {"name": "r²SCAN", "program": "dft", "known_error": "In our tests on 21 metals, its reflectance near 633 nm missed the measured one by 4 percentage points in the median, but by 19 to 28 in copper, TiN and AuAl₂, and in an earlier test by 38 in VN."}, "notes": ["The spectrum is that of independent particles, without local fields or spin–orbit coupling. The free electrons' damping isn't calculated, but taken as 0.1 eV. The transitions between bands are smeared by 0.1 eV, and their lifetimes, which would smooth peaks and dips, are left out.", "A reflectance is a flat surface's at normal incidence, and the colour is that of its mirror reflection in daylight. They and ε are means over polarisations. The film is free-standing and has that mean ε, and the sunlight is AM1.5G. The sphere is far smaller than the wavelength, and a value for a range is a mean over photon energy.", "r²SCAN puts the filled d bands of Au too high, so any transitions from them begin too low, in a true metal by some tenths of an eV."], "caution": "Some of these results are doubtful; see the notes after them.", "structure": {"cell": {"a": 5.419, "c": 15.891}, "sites": [["Ba", "4a", 0, 0, 0], ["Au", "8d", 0.4386, 0.25, 0.125], ["Si", "4b", 0, 0, 0.5]], "relaxed_in": "r²SCAN", "starting_structure": "a calculated one from the Alexandria database"}, "values": {"unscreened_plasma_energy_of_free_electrons_eV": null, "polarisation_of_plasmon_and_onset": "none, as they are those of the mean ε", "lowest_plasmon_eV": null, "interband_onset_eV": null, "reflectance_percent": {"450 nm": 40, "550 nm": 42, "633 nm": 48, "650 nm": 50}, "permittivity_at_633_nm": {"ε1": -2.9, "ε2": 9.2}, "interband_ε2": {"0.5 eV": 40, "0.75 eV": 55, "1 eV": 34, "1.25 eV": 27, "1.5 eV": 20, "2 eV": 8.7, "3 eV": 6.7, "5 eV": 5.3}, "plasmonic_quality_−ε1/ε2_at_633_nm": 0.32, "colour_CIELAB": {"L*": 72, "a*": 2, "b*": 3, "C*": 3}, "sunlight_absorbed_by_an_opaque_piece_percent": 49, "daylight_through_a_10_nm_film_percent": 45, "width_of_hyperbolic_range_eV": 0.0, "absorption_of_a_small_sphere_in_water_um2_per_um3": {"400 to 700 nm": 24, "700 to 1350 nm": 5.9}, "mean_interband_ε2_from_800_to_2500_nm": 36}, "ground_state": {"method": "r²SCAN", "program": "dft", "energy_above_hull_meV_per_atom": 86, "magnetic_order": "none"}, "notes_on_the_results": {"notes": ["In this method it is a semimetal, whose few free carriers depend on how the Fermi level is smeared. Their plasma energy comes out about 0.8 eV (0.7 across c and 1.0 along c), which is too rough to count as a value, and the plasmon gets none either.", "Up to 8 eV, the mean ε₂ of the transitions between bands has local peaks of 58 at 0.7 eV and 5.4 at 5.6 eV. It is already over 1 at 0.3 eV, the lowest energy that is looked at, so no onset is given.", "At 633 nm, by axis, ε is 1.1 + 8.8i across c and −11 + 10i along c. Depending on the polarisation, it reflects 38% across c and 70% along c, a contrast of 32 points.", "Between 0.5 and 5 eV, a small sphere of it in water absorbs with its most prominent peak at 4.00 eV, where its cross-section for each volume is 71 μm² per μm³ and ε is −1.8 + 3.4i for the polarisation that absorbs most. The sphere's plasmon needs ε₁ near −3.5 and a small ε₂.", "From 1.82 eV to 3.92 eV, ε₁ is negative for one polarisation and positive for another, and that is the widest of several such stretches. But to count as hyperbolic it has to be larger in size than ε₂ in both, and no such range is 0.05 eV wide. Within that stretch it comes nearest at 2.20 eV, where ε is 3.9 + 8.2i across c and −6.0 + 8.8i along c.", "The remaining notes are on the crystal's structure and ground state.", "The ground state's bands, in r²SCAN, touch or overlap only slightly, and that functional can close a real gap."]}, "run_times": {"this_property": ["r²SCAN single point with independent-particle optics (8 atoms, 256 k-points, 126 bands, k·p interpolation between the k-points): 2.1 min on 4 vCPUs (Intel Xeon)."]}}